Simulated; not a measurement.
{"formula": "NiPtAu2", "space_group": "P4mm", "property": "magnetocrystalline anisotropy and orbital moments", "method": {"name": "r²SCAN with spin–orbit coupling, in the projected form, by second variation, summed by tetrahedra", "program": "dft", "known_error": "On 20 ferromagnetic metals in our tests, given their measured structures and orders, it had the measured easy direction for 16 and the anisotropy constant within a factor of two for 10, but another order can reverse its sign. r²SCAN has no unique form for spins that can tilt. On 60 random magnets with small cells, in the DFT code but with smearing, older PAW data and coarser k-meshes, the spin–orbit part in its multicollinear form, which we trust less, differed from the projected form's by a median of 21%, and had the other sign for 6. In the projected form, second variation came within 10% of self-consistent runs for 56 of the 58 of those that had both."}, "notes": ["The anisotropy is for 0 K, and includes the dipolar energy. We haven't tested the orbital moments against measurements.", "An element's sites are numbered as they come in the structure.", "The remaining notes are on the crystal's structure and ground state.", "r²SCAN can give a metal moments that are too large, or that the real one lacks, and can choose the wrong order."], "caution": "Some of these results are doubtful; see the notes after them.", "values": {"anisotropy_constant_MJ_per_m3": -0.11, "anisotropy_energy_meV_per_magnetic_atom": -0.044, "easy_plane_at_right_angles_to": "c", "direction_is_clear_of_the_k_point_error": false, "orbital_moments_μB": {"spins along c": {"Ni": 0.042, "Pt": 0.092, "Au2": 0.009}, "spins along [110]": {"Ni": 0.039, "Pt": 0.098, "Au2": 0.011}}}, "structure": {"cell": {"a": 2.818, "c": 7.71}, "sites": [["Ni", "1a", 0, 0, 0], ["Pt", "1b", 0.5, 0.5, 0.2095], ["Au", "1a", 0, 0, 0.4823], ["Au", "1b", 0.5, 0.5, 0.7669]], "relaxed_in": "r²SCAN", "starting_structure": "a calculated one from the Alexandria database"}, "ground_state": {"method": "r²SCAN", "program": "dft", "energy_above_hull_meV_per_atom": 69, "magnetic_order": "antiferromagnetic", "kind_of_order_is_decided_in_this_method": false}, "notes_on_the_results": {"notes": ["In the calculated order, spins are parallel out to 6.30 Å, and opposed in all of the Ni–Ni pairs at 7.71 Å and in none at 7.97 Å. The real crystal's pattern can be another.", "Spin–orbit coupling is added to the collinear state by second variation. In r²SCAN the spin moments within atomic spheres are Ni ±0.96, Pt ±0.27 μB.", "The spins come out lying in the plane at right angles to c. Along c they cost 0.044 meV per magnetic atom more, so K = −0.114 MJ/m³, to within about 0.192 from the k-points and how they are summed. K is too near its error, so which direction is easier isn't settled.", "In meV per magnetic atom, the energy along [110] less that along c is made of +0.120 from spin–orbit coupling in second variation with smearing, −0.147 from removing the smearing and −0.016 from the dipolar fields between the atoms (without a sample's shape). Half the change in each element's spin–orbit energy is Ni +0.197, Pt +0.380, Au +0.044. That splits what two elements cause together equally between them, and would add up to the first part if second order were exact. Here the shares add up to +0.620, which is far from it, so they are at best a rough guide to which element causes the anisotropy.", "Orbital moments are means over a site's atoms, projected on orthogonalised (Löwdin) atomic orbitals, in second variation, and positive where parallel to the atom's spin.", "The elements' parts add up to far more than the first part, as second order isn't enough, so second variation may be far off a self-consistent result.", "The dipolar part is summed over the spin density of the run without spin–orbit coupling. It leaves out each atom's field on itself, taking an atom to be all the points that lie nearest to it.", "In its projected form, r²SCAN sees the spin density only along the direction that is being tested, so a tilt of the spins away from that direction has no exchange field.", "By the DFT code's own check, second variation's spin–orbit part may be off even in sign, through terms of higher order in the coupling or too coarse a k-mesh.", "By the DFT code's own check, the state without spin–orbit coupling may be unstable. No lower one was sought, and it could have another anisotropy.", "The finest k-mesh has 13,689 points. The directions' energies are summed on it by tetrahedra, which have no smearing but converge more slowly with the k-mesh. The density, the spin and orbital moments and the elements' shares have a Gaussian smearing of 0.1 eV. The PAW data and the cutoff, of 627 eV, are the defaults of the DFT code.", "The remaining notes are on the crystal's structure and ground state.", "The magnetic order is undecided, since the lowest states are too close to rank with confidence."]}, "run_times": {"this_property": ["r²SCAN single point (8 atoms, 507 k-points, spin-polarised): 57 s on 4 vCPUs (Intel Xeon).", "NumPy and SciPy, dipolar sum over the spin density: 5 s on 4 vCPUs (Intel Xeon).", "r²SCAN single point with force-theorem magnetic anisotropy, continued from the converged state, 2 runs (8 atoms, 507 k-points, spin-polarised): 11 min (4,056-point k-mesh for the non-self-consistent bands) and 28 min (13,689-point k-mesh for the non-self-consistent bands) on 4 vCPUs (Intel Xeon).", "Together these used 2.7 vCPU-hours."]}}